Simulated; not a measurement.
{"material": "amorphous W₇₉Ta₂₁", "nominal_atomic_percent": {"Ta": 21.0, "W": 79.0}, "how_its_cells_were_made": "The learned potential PET-MAD-S 1.6 cooled 6 melts of about 99 atoms (starting temperature 3300 to 3700 K) at 27 to 260 K/ps, with its pressure corrected to DFT's, to 45% of their starting temperature, and then to 300 K in a few ps. VASP, in r²SCAN at one k-point, without spin, then relaxed each glass's atoms and volume at 0 K. So fast a quench leaves more disorder than a real glass has, and the composition may really crystallise or unmix.", "cell": "Number 2 of 5. One cell's values scatter about the glass's.", "atoms_in_the_cell": {"Ta": 22, "W": 81}, "structure": {"method": "A learned potential's quench, relaxed in r²SCAN by VASP.", "cubic_cell_side_angstrom": 12.038, "positions_angstrom": {"Ta": [[10.87, 4.31, 3.08], [8.42, 6.99, 11.54], [3.82, 4.69, 11.86], [8.57, 10.34, 12.02], [4.15, 9.48, 2.86], [7.92, 7.26, 6.56], [2.83, 11.97, 3.22], [5.55, 6.95, 11.3], [4.64, 2.25, 7.35], [6.1, 8.52, 4.57], [9.8, 4.67, 7.53], [5.04, 11.67, 8.42], [3.55, 10.76, 10.67], [4.17, 1.8, 10.55], [2.49, 5.36, 6.87], [2.34, 5.02, 4.01], [1.04, 2.67, 3.5], [10.31, 11.19, 9.8], [0.46, 9.72, 3.08], [3.04, 2.44, 1.42], [5.4, 4.43, 9.43], [0.36, 0.21, 4.72]], "W": [[9.42, 10.64, 7.3], [3.37, 6.39, 9.49], [6.94, 6.85, 8.99], [4.28, 9.76, 6.24], [9.15, 3.62, 0.6], [9.96, 11.07, 2.82], [8.93, 8.84, 9.09], [11.92, 3.0, 0.88], [10.2, 1.74, 3.04], [4.42, 11.97, 0.94], [6.61, 5.77, 4.09], [2.9, 0.25, 6.25], [9.89, 8.49, 1.63], [6.22, 2.74, 4.92], [10.65, 3.94, 10.27], [0.38, 6.24, 8.28], [8.92, 8.08, 4.05], [6.17, 2.68, 0.17], [9.2, 5.45, 4.9], [1.79, 0.64, 11.87], [6.57, 9.41, 10.3], [7.71, 0.69, 3.97], [6.67, 2.0, 9.23], [3.08, 7.57, 0.1], [0.29, 3.42, 8.28], [1.85, 2.72, 6.36], [2.55, 7.98, 7.42], [1.43, 5.16, 1.46], [10.12, 6.48, 9.48], [0.54, 7.86, 0.8], [11.23, 2.63, 5.76], [5.31, 9.41, 0.51], [10.53, 7.39, 6.46], [8.74, 2.95, 5.43], [8.69, 1.56, 10.83], [8.01, 4.3, 10.09], [7.74, 3.39, 2.78], [9.84, 0.42, 5.58], [2.35, 10.48, 8.15], [0.02, 0.27, 7.48], [4.68, 4.55, 5.73], [11.66, 1.45, 10.11], [1.54, 3.13, 11.03], [7.31, 0.92, 6.77], [0.88, 7.46, 5.46], [4.83, 4.08, 2.67], [11.41, 6.94, 3.35], [6.64, 9.63, 7.35], [11.89, 9.15, 8.04], [12.01, 5.03, 5.63], [0.94, 5.74, 10.86], [11.03, 9.85, 5.36], [6.61, 5.14, 0.94], [0.44, 0.38, 2.03], [7.78, 11.53, 9.17], [6.26, 12.0, 11.24], [0.79, 10.87, 10.19], [1.71, 9.92, 5.56], [3.66, 7.29, 4.9], [7.95, 0.92, 1.34], [7.05, 4.19, 7.23], [2.8, 3.83, 9.01], [8.85, 5.94, 2.25], [7.13, 10.4, 2.58], [2.1, 7.58, 2.83], [2.21, 10.09, 0.94], [5.35, 11.95, 5.19], [11.54, 10.43, 0.44], [9.54, 1.82, 8.23], [10.9, 8.45, 10.91], [4.57, 6.69, 2.15], [5.49, 1.39, 2.71], [10.48, 0.78, 0.42], [5.25, 6.91, 6.95], [10.86, 5.86, 0.48], [2.21, 1.05, 8.85], [7.01, 7.84, 1.8], [4.5, 8.72, 9.02], [1.62, 8.36, 10.09], [8.13, 10.35, 5.06], [3.61, 2.23, 4.48]]}}, "density": {"method": "The volume that VASP's r²SCAN gave after the learned potential's quench.", "known_error": "Against 31 measured amorphous metals it was 3% high on average, and its root-mean-square error in a change was 9%.", "g_per_cm3": 18.0}, "resistivity": {"method": "Calculated by the Kubo–Greenwood formula, in r²SCAN without spin, by our plane-wave PAW DFT code, at 500 eV on a shifted 3×3×3 mesh. The formula's delta function is broadened to a half-width of 0.1 eV at 1/e of its height. The conductivity is averaged over the axes. The structure is VASP's relaxed one, with no thermal motion, so the temperature enters only by the Fermi function. Spin–orbit coupling, localisation beyond the cell, and a real sample's impurities, voids and surfaces are left out.", "known_error": "It narrowly missed our bar on 93 measured amorphous metals with under 40% of Mn, Fe and Co. It was about 10% low on average, and the root-mean-square error of the logarithm was 26% (32% among films), against 53% for one constant. By a split made afterwards, the 71 that are based on transition metals give 21% against 28%, with 83% of clearly different pairs in the right order, where our bar is 85%. All ten that measure over 300 µΩ cm came out at 0.4 to 0.7 of that. Only one of the 93 held nitrogen, and none was a boride or phosphide of an early transition metal.", "at_300_k_microohm_cm": 135.0, "at_other_broadenings_microohm_cm": {"0.05 eV": 135.0, "0.2 eV": 131.0, "0.4 eV": 130.0}, "notes_on_the_results": {"cautions": ["Among the checked alloys that were calculated at 100 to 200 µΩ cm, one constant did as well as this method (22%), so a small difference from another such alloy may not be real."]}}, "density_of_states": {"method": "Our sums over the same levels, in r²SCAN without spin, by our plane-wave PAW DFT code, each broadened by exp(−x²/s²) with s = 0.15 eV, and counting both spins.", "known_error": "It wasn't checked against measurements. A measured Sommerfeld coefficient is larger than the bare one, by the electrons' coupling to vibrations and spins.", "at_the_fermi_level_per_ev_and_atom": 0.71}, "run_times": ["r²SCAN ground state and Kubo–Greenwood sums in our DFT code (103 atoms): 423 s on 16 vCPUs (AMD EPYC)."]}